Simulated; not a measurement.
{"fragment": "MoO2I2", "formula": "MoO2I2", "covered_by": "Al*, 6 in the cell, or 5.4 a nm²", "face": "Mo(321)", "about": "Part of a network of reactions for the thermal atomic layer deposition of Mo on itself. The slab was cut from the crystal at rev-vdW-DF2's lattice (a = 3.149 Å), and is 8.2 Å thick, with its lowest 45% of atoms held. It has narrow (110) terraces, between close-packed steps. In rev-vdW-DF2's tests of this slab with Cl, CO and an adatom, a finer k-mesh than the energies' moved an energy of adsorption by up to 0.02 eV (0.9%), a wider cell (where the site was the same) by 0.010 eV (0.5%), and more held layers by 0.007 eV (0.4%), where the percentages are of those energies' mean size.", "method": "Plane-wave PAW DFT in our DFT code. rev-vdW-DF2 made the structures and vibrations, from starts that learned potentials proposed, and r²SCAN+rVV10, optB88-vdW and RPBE are single points on those structures. optB88-vdW is close kin to rev-vdW-DF2, so their agreement shows little. RPBE has no dispersion, so it binds large fragments too weakly, to the slab and to each other. A star marks what is adsorbed. Energies are electronic, with no zero-point energy unless they say so. PET-MAD ran with D3 dispersion. The slab is Mo66, with its lowest 30 atoms held, in a cell of 1.11 nm² by 25 Å, with a dipole correction. Its k-mesh is 2×2 shifted for structures and 3×3 for energies, which are extrapolated from a Gaussian smearing of 0.2 eV. Each energy had a search for lower electronic states. rev-vdW-DF2's also tested for a magnet, and the other methods have spin only where it found one. In a bond or a structure the slab's atoms are marked (s) and the layer's (l), and z is from the slab's highest atom under the layer alone. Atoms count as bonded within 1.22 times the sum of their covalent radii plus 0.1 Å, and hollows of different stacking aren't told apart. Wavenumbers are with the slab held still, so by the reduced mass the stretch of a bond to one of its atoms is too low, by up to about half where that atom is much the lighter. The layer is held still too, so the stretch of a heavy atom's bond to one of its light atoms can be several times too low. The layer serves as the surface. Its atoms stay near their places in the lowest arrangement found in which all touch the slab, and none of the slab's moves by over about 1.8 Å. Each energy is taken against that layer alone. Whatever the equation names is added to the whole layer. Whether such a layer would form, or last at a process's temperature, isn't tested here.", "the_layer_alone_in_rev-vdW-DF2": {"copies_by_their_bonds": {"Al to 6 Mo": 6}, "contacts_of_bonding_length_between_copies": {"Al–Al": 6}}, "known_errors": ["Against 9 binding energies of H, O and small molecules on Ru, Rh and Ir, derived from measurements, the mean absolute error was 0.33 eV (29% of the mean size) in rev-vdW-DF2, 0.49 (43%) in r²SCAN+rVV10, 0.33 (29%) in optB88-vdW and 0.29 (25%) in RPBE. In rev-vdW-DF2, all of them were too strong. RPBE's error is mostly that of NH₃ and two alkanes, which it binds too weakly or not at all. In rev-vdW-DF2, 7 differences between them of over 0.2 eV (0.61 on average) were 25% off, and 100% had the right sign. So rev-vdW-DF2 missed our pass mark (0.2 eV and 25%, with differences under 50% off and 85% right in sign). Trends between faces are barely tested. No measured case had a halogen, a precursor or a large ligand, or was on Mo or a compound.", "In all 26 whole reactions that were checked against tabulated enthalpies (of metal halides, carbonyls and RuO₄), all four methods put the way from the gaseous precursor to the film too far uphill, by a mean 1.6 to 1.9 eV a molecule (47% to 57% of the mean size). Their spread doesn't show this error, and how it's shared among the steps is unknown.", "That check is of clean faces. Among spectators only two values were checked, water's binding among O on Ru and CO's barrier to burning among O on Rh (with 0.44 of a layer, against the measured 0.5), and the mean absolute error was 0.18 eV (20% of the mean size) in rev-vdW-DF2, 0.33 (37%) in r²SCAN+rVV10, 0.18 (21%) in optB88-vdW and 0.27 (30%) in RPBE. These are too few for a pass.", "A lower arrangement may exist. A fragment that is no step's reactant has seldom had such a start.", "Of 161 random states and tops on covered faces, a search twice as long from another seed found one lower by over 0.1 eV for 29 (18%), by 1.12 eV at most, and only a higher one for 25. It found one for 1 of the 2 that had none.", "In 14 random cases with no spin in the narrower cells, VASP's r²SCAN+rVV10 gave the saddles' heights over their two ends within 0.008 eV of this program's on average (1.0% of their mean size), and 0.04 eV at worst."], "search": "The learned potential PET-MAD relaxed 112 starts, and then 96 changes to the lowest. The starts brought the free molecule down onto the layer, and as that could bond its centre to the surface, 72 more were docked. Another learned potential relaxed the lowest again, with more starts. DFT relaxed 4 of the proposed structures.", "reaction": "MoO2I2(g) → MoO2I2*", "its_energy_eV": {"covered": {"rev-vdW-DF2": -5.86, "r²SCAN+rVV10": -6.26, "optB88-vdW": -5.9, "RPBE": -3.58, "range": "2.68 eV, 50% of their mean size (0.40 eV without RPBE)", "signs": "agree"}, "clean": {"rev-vdW-DF2": -7.06, "r²SCAN+rVV10": -7.81, "optB88-vdW": -6.9, "RPBE": -4.81}}, "rise_from_the_clean_face_eV": {"rev-vdW-DF2": 1.21, "r²SCAN+rVV10": 1.55, "optB88-vdW": 1.0, "RPBE": 1.23, "range": "0.55 eV, 44% of their mean size (0.55 eV without RPBE)", "signs": "agree"}, "in_rev-vdW-DF2": {"bonded": "Mo to 2 Al and 4 Mo; I to 1 Mo; I to 2 Mo; O to 2 Al; O to 2 Al and 1 Mo", "bonded_on_the_clean_face": "Mo to 6 Mo; I to 1 Mo; I to 3 Mo; O to 3 Mo; O to 2 Mo", "bonds_to_the_slab_Å": {"Mo1–Mo(s)": [2.57, 2.78, 2.95, 3.19], "Mo1–Al(l)": [2.78, 3.23], "I2–Mo(s)": [2.82], "I3–Mo(s)": [2.83, 2.95], "O4–Al(l)": [1.83, 1.84], "O5–Al(l)": [1.84, 1.91], "O5–Mo(s)": [2.4]}, "own_bonds_Å": {"Mo1–I2": 2.78, "Mo1–I3": 2.84, "Mo1–O4": 2.1, "Mo1–O5": 2.11}, "bader_charge_e": -3.06, "bader_charges_e": {"Mo1": 0.82, "I2": -0.4, "I3": -0.38, "O4": -1.56, "O5": -1.55}, "work_function_eV": {"the_layer_alone": 4.58, "with_it": 4.44}, "wavenumbers_cm-1": "39 57 71 78 103 110 138 155 185 252 357 434 445 465 540", "structure_Å": "Mo1 0.00 0.00 1.62; I2 -0.74 2.40 2.82; I3 2.67 -0.15 2.59; O4 -1.90 -0.75 2.11; O5 0.29 -2.09 1.50; Mo(s) -0.91 0.45 -0.73; Mo(s) 1.02 -1.48 -0.71; Mo(s) 2.07 1.06 0.10; Mo(s) 0.09 2.83 0.16; Al(l) -3.15 -0.11 0.95; Al(l) -1.51 -2.29 1.17; Mo(s) 4.07 -0.87 0.09; Al(l) 0.85 -3.82 0.93"}, "doubts": ["Some of these results are doubtful; see the notes after them."], "notes_on_the_results": {"doubts": ["On PET-MAD 52 of 112 starts of MoO2I2* broke up, so it may split as it lands. Its state is only the lowest that stayed whole.", "On PET-MAD 84 of 112 starts of MoO2I2* on the clean face broke up, so it may split as it lands. Its state is only the lowest that stayed whole."]}, "run_times": ["a search for a fragment's layers with the learned potential PET-MAD (90 atoms): 1,869 s on 16 vCPUs (AMD EPYC).", "anneals by molecular dynamics, and relaxations with a learned potential, and not DFT (72 atoms): 137 s on one shared H100.", "relaxations with a learned potential, and not DFT, 2 runs (72 to 77 atoms): 1 to 31 s each on one shared H100.", "rev-vdW-DF2 relaxation of a slab in our DFT code, 7 runs (72 to 77 atoms): 75 to 251 s each on 16 vCPUs (AMD EPYC, Intel Xeon).", "rev-vdW-DF2 single point on a slab in our DFT code, with a search for lower electronic states, 4 runs (72 to 77 atoms): 49 to 532 s each on 16 vCPUs (AMD EPYC, Intel Xeon).", "a search for a fragment's poses with the learned potential PET-MAD (77 atoms): 757 s on 16 vCPUs (Intel Xeon).", "r²SCAN+rVV10 single point on a slab in our DFT code, with a search for lower electronic states, 2 runs (72 to 77 atoms): 114 to 222 s each on 16 vCPUs (AMD EPYC).", "optB88-vdW single point on a slab in our DFT code, with a search for lower electronic states, 2 runs (72 to 77 atoms): 66 to 160 s each on 16 vCPUs (AMD EPYC, Intel Xeon).", "RPBE single point on a slab in our DFT code, with a search for lower electronic states, 2 runs (72 to 77 atoms): 54 to 70 s each on 16 vCPUs (AMD EPYC).", "rev-vdW-DF2 force constants of an adsorbate by finite differences in our DFT code (77 atoms): 516 s on 16 vCPUs (AMD EPYC)."]}